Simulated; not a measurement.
{"formula": "KEuSiS4", "space_group": "P2_1", "property": "relaxed structure and ground state", "method": {"name": "r²SCAN0", "program": "dft", "in_general": "The crystal is relaxed with density functional theory in a plane-wave PAW code, using r²SCAN0, a hybrid of r²SCAN with a quarter of exact exchange, with spin. DFT starts from a learned potential's guess (PET-MAD or PET-OMat) where that lies near the starting structure, and from the starting structure too where the guess goes far. A few collinear magnetic orders are tried wherever a moment survives, and the relaxation keeps the starting symmetry unless such an order lowers it. All this is at 0 K, for perfectly ordered crystals, without zero-point energy, spin–orbit coupling, a Hubbard U or long-range dispersion forces. Here r²SCAN relaxes each crystal first and searches its magnetic orders. r²SCAN0 then relaxes it again on a coarser k-mesh, and its energy is corrected to the usual mesh by the change that r²SCAN shows between the two. In HSE06, where we tested it, that leaves an error of about 2 meV per atom in an insulator, and up to 20 in a metal. Where both functionals give a crystal no moments and a gap of over 0.15 eV, and r²SCAN shows that the coarser mesh displaces its structure, that is corrected in the same way."}, "notes": ["Eu's 4f electrons are in the valence. Functionals often place such levels poorly, and we haven't tested r²SCAN0 on them."], "caution": "Some of these results are doubtful; see the notes after them.", "values": {"volume_Å3_per_atom": 25.35, "density_g_per_cm3": 3.25, "formation_energy_eV_per_atom": -1.515, "band_gap_eV": 2.2, "least_direct_gap_eV": 2.23, "magnetic_order": "ferromagnetic", "net_spin_moment_μB_per_formula_unit": 6.0, "largest_atomic_spin_moment_μB": 6.11}, "structure": {"cell": {"a": 6.495, "b": 6.653, "c": 8.596, "beta": 107.17}, "sites": [["K", "2a", 0.2299, 0, 0.4337], ["Eu", "2a", 0.2675, 0.0277, 0.9471], ["Si", "2a", 0.2796, 0.4856, 0.1771], ["S", "2a", 0.0842, 0.4357, 0.9353], ["S", "2a", 0.0855, 0.4839, 0.3327], ["S", "2a", 0.4844, 0.756, 0.7763], ["S", "2a", 0.469, 0.7496, 0.2033]], "relaxed_in": "r²SCAN0", "starting_structure": "a measured one from the Crystallography Open Database", "before_relaxation": {"space_group": "P2_1", "cell": {"a": 6.426, "b": 6.582, "c": 8.566, "beta": 107.83}, "sites": [["K", "2a", 0.2251, 0, 0.434], ["Eu", "2a", 0.2701, 0.02, 0.9493], ["Si", "2a", 0.2835, 0.4871, 0.18], ["S", "2a", 0.0858, 0.441, 0.9343], ["S", "2a", 0.0884, 0.4863, 0.3355], ["S", "2a", 0.4795, 0.751, 0.7733], ["S", "2a", 0.4811, 0.7504, 0.2095]]}}, "measured": ["Measured at 170 K: a = 6.426 Å, b = 6.582 Å, c = 8.566 Å and β = 107.83° (Evenson and Dorhout, Inorganic Chemistry, 2001; COD 4319634). The relaxed volume is 2.9% larger. In the measured cell, the relaxed fractional coordinates put every atom within 0.08 Å of its measured place."], "notes_on_the_results": {"notes": ["Relaxed KEuSiS₄: space group P2_1, 14 atoms in the primitive cell, 25.35 Å³ per atom, 3.25 g/cm³", "Neighbours: K has 8 S at 3.25 to 3.60 Å [1 more S at 4.31 Å]. Eu has 7 S at 2.81 to 2.95 Å. Si has 4 S (1 at 2.09 and 3 at 2.12 Å) [SiS₄ tetrahedron, angles 102 to 115°]. S1 has 1 Si at 2.12 Å, 2 Eu at 2.82 and 2.95 Å and 1 K at 3.25 Å. S2 has 1 Si at 2.09 Å, 1 Eu at 2.81 Å and 3 K (1 at 3.27, 1 at 3.39 and 1 at 3.60 Å). S3 and S4 have 1 Si at 2.12 Å, 2 Eu at 2.84 to 2.94 Å and 2 K at 3.30 to 3.57 Å. The shortest Eu–Si distance is 3.41 Å and K–Si 3.88 Å.", "Formation energy: −1.515 eV per atom, from bcc K (space group Im-3m), distorted bcc Eu (space group Cmme, antiferromagnetic in the lowest state that our search found in r²SCAN0), Si (space group Fd-3m) and orthorhombic S₈ (space group Fddd).", "A moment of about 6 μB marks Eu as trivalent, or nearly so. The real trivalent ion has no moment in its ground state, since its orbital moment, which is left out here, cancels its spin. Functionals also tend to put its one empty majority-spin 4f level too low, which can make a gap far too narrow.", "Magnetism: ferromagnetic, with a net moment of 6.00 μB per formula unit (μ₀M = 0.394 T). The moments within atomic spheres, whose radii are about 0.4 of each atom's shortest bond and so grow with it, are Eu 6.11, S1 −0.03, S3 −0.03, S4 −0.03 μB. r²SCAN searched the magnetic orders from ten collinear starts. r²SCAN0 ran two states with opposed spins, and the lowest was then relaxed in it, as were parallel spins. In r²SCAN0 it lies 0.1 meV per Eu below them, which is too little to rank them. In r²SCAN itself, the best order with opposed spins lies within 0.1 meV per Eu of parallel spins.", "r²SCAN0 began from r²SCAN's result, and ran on a coarser k-mesh. r²SCAN makes this crystal a metal, unlike r²SCAN0, so it can't correct the energy for that mesh, which may leave it off by a few meV per atom.", "r²SCAN had relaxed the crystal to 25.85 Å³ per atom.", "The first relaxation, in r²SCAN, ended with no gap, so r²SCAN0 was also started from the starting structure. That start ended within 4 meV per atom of the first, which is too near to rank them on these k-meshes. The first one's result is given.", "Band gap (r²SCAN0): 2.20 eV, indirect, from Γ to a point near k = (0, 0.29, 0.5). Both edges belong to the majority spin. The least direct gap within one spin is 2.23 eV, at the zone-boundary point k = (0, 0, 0.5). Here k is in the reciprocal axes of the conventional cell. On this structure r²SCAN has no gap."], "on_the_method": {"caveats": ["A moment of about 6 μB marks Eu as trivalent, or nearly so. The real trivalent ion has no moment in its ground state, since its orbital moment, which is left out here, cancels its spin. Functionals also tend to put its one empty majority-spin 4f level too low, which can make a gap far too narrow."]}}, "run_times": {"this_calculation": ["r²SCAN single point, 4 runs (14 atoms, spin-polarised): from 20 s (30 k-points) to 32 s (24 k-points) on 4 vCPUs, summing to 1.8 min.", "r²SCAN single point, 40 runs (spin-polarised): from 10 s (14 atoms, 96 k-points, light settings) to 2.5 min (28 atoms, 120 k-points) on 16 vCPUs, summing to 24 min.", "r²SCAN relaxation (14 atoms, 120 k-points, spin-polarised, 6 steps): 73 s on 16 vCPUs (Intel Xeon).", "r²SCAN+U single point, 12 runs (14 atoms, spin-polarised): from 16 s to 35 s (both of those: 36 k-points, light settings) on 4 vCPUs, summing to 4.9 min.", "r²SCAN+U single point, 29 runs (spin-polarised): from 7 s (14 atoms, 36 k-points, light settings) to 67 s (28 atoms, 63 k-points) on 16 vCPUs, summing to 8.6 min.", "r²SCAN+U search for the lowest filling of the orbitals, 2 runs (14 atoms, 12 k-points, spin-polarised, light settings): 2.0 to 3.0 min each on 4 vCPUs.", "r²SCAN+U search for the lowest filling of the orbitals, 2 runs (28 atoms, 9 k-points, spin-polarised, light settings): 36 s to 1.8 min each on 16 vCPUs.", "r²SCAN0 single point, 7 runs (spin-polarised): from 1.8 min (14 atoms, 48 k-points) to 8.1 min (28 atoms, 24 k-points) on 32 vCPUs, summing to 27 min.", "PBEsol+U single point, 6 runs (spin-polarised): from 28 s (14 atoms, 12 k-points) to 1.7 min (28 atoms, 9 k-points) on 4 vCPUs (Intel Xeon), summing to 6.5 min.", "PBEsol+U search for the lowest filling of the orbitals, 6 runs (spin-polarised, light settings): from 98 s (14 atoms, 12 k-points) to 17 min (28 atoms, 9 k-points) on 4 vCPUs, summing to 52 min.", "r²SCAN0 single point, 6 runs (spin-polarised): from 8.2 min (14 atoms, 48 k-points) to 71 min (28 atoms, 24 k-points) on 32 vCPUs, summing to 3.8 h.", "r²SCAN0 relaxation, 6 runs (spin-polarised): from 4.5 min (14 atoms, 48 k-points, 5 steps) to 16 min (28 atoms, 24 k-points, 5 steps) on 32 vCPUs, summing to 57 min.", "PBEsol+U single point, 6 runs (spin-polarised): from 9 s (14 atoms, 12 k-points) to 40 s (28 atoms, 9 k-points) on 4 vCPUs (AMD EPYC), summing to 2.1 min.", "r²SCAN single point with band energies, 4 runs (14 atoms, 240 k-points, spin-polarised): from 26 s (bands at 10 k-points) to 1.9 min (bands at 218 k-points) on 16 vCPUs (AMD EPYC), summing to 3.5 min.", "r²SCAN0 single point with band energies (14 atoms, 54 k-points, bands at 4 k-points, spin-polarised): 1.9 min on 32 vCPUs (AMD EPYC).", "Together these used 184 vCPU-hours."]}}